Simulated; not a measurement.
{"material": "amorphous Si₉₄Al₆ oxynitride with 38% N", "family": "silicate glasses and oxynitrides", "design": {"base": "Si", "second": "Al", "second_percent": 6, "third": null, "third_percent": 0, "fourth": null, "fourth_percent": 0, "nitrogen": 38}, "nominal_atomic_percent": {"Al": 2.26, "N": 23.69, "O": 38.65, "Si": 35.4}, "method": "One cell of this glass, which learned potentials quenched from the melt and DFT then relaxed. One cell's values scatter about the glass's. Springs kept the hot anions from pairing. So fast a quench leaves more disorder than a real glass has, and the composition may really crystallise or unmix. VASP then calculated the cells in r²SCAN+rVV10 at one k-point, without spin. A cell counts as relaxed if no force is over 0.15 eV/Å. A learned potential proposes how the ions follow a strain or a field, and directions in which it slides are pinned. That can leave one cell's modulus a fifth too high. The moduli are Voigt's averages, an upper bound. Neighbours are counted within 1.32 times the cation's usual distance to its three nearest anions, and their means are over the cations. The mean bond length averages each kind of bond's median. The formation energy is from the elements' crystals and molecules, whose runs had their own cutoff and k-meshes, with no correction. The electrons' responses are plain r²SCAN's. The spectrum is of independent electrons on a finer mesh, with the empty bands raised by HSE06's shift. Tauc's line is fitted where α is 30,000 to 200,000 per cm, and no gap is given where it ends well below the cells' lowest transitions. The index is at 633 nm, from ε∞ in a finite field, with that spectrum's dispersion.", "check_against_measurements": {"summary": "Against measurements on dense films and bulk glasses of oxides and oxynitrides, this method's mean error, and its root-mean-square error in a change, were: density 1% low and 5% (45 cases); Young's modulus 18% low and 21% (29 cases); index 1% high and 3% (34 cases); dielectric constant κ 3% low and 37% (76 cases); Tauc gap 13% low and 23% (31 cases, and 1 with no value). Over amorphous materials of all sorts, they were 1% high and 2% for 50 bond lengths, and 1% high and 13% for 53 coordination numbers. No formation energy or thermal conductivity was compared.", "properties": {"density": {"bar": "met", "least_change_taken_as_resolved": "12%"}, "Young's modulus": {"bar": "missed, with an error in a change of 21% (23% among films), against a bar of 11% and 64% for predicting no change", "least_change_taken_as_resolved": "26%"}, "refractive index": {"bar": "missed, with an error in a change of 4.1% among films, against a bar of 3.5% and 19% for predicting no change", "least_change_taken_as_resolved": "7%"}, "dielectric constant κ": {"bar": "missed, with an error in a change of 37% (45% among films), against a bar of 15% and 90% for predicting no change", "least_change_taken_as_resolved": "57%"}, "Tauc gap": {"bar": "missed, with an error in a change of 23%, against a bar of 9% and 39% for predicting no change", "least_change_taken_as_resolved": "26%"}, "mean bond length": {"bar": "missed, with an error in a change of 2.7% among films, against a bar of 2% and 22% for predicting no change", "least_change_taken_as_resolved": "4%"}, "mean coordination number": {"bar": "missed, with an error in a change of 13% (15% among films), against a bar of 10% and 69% for predicting no change", "least_change_taken_as_resolved": "17%"}}}, "atoms_in_the_cell": {"Al": 2, "N": 24, "O": 39, "Si": 36}, "density_g_per_cm3": 2.489, "youngs_modulus_gpa": 121.379, "mean_coordination": 3.947, "mean_bond_length_angstrom": 1.676, "formation_energy_ev_per_atom": -2.134, "static_dielectric_constant": 5.244, "refractive_index": 1.656, "tauc_gap_ev": 5.364, "bulk_modulus_gpa": 77.983, "shear_modulus_gpa": 48.92, "electronic_dielectric_constant": 2.695, "hse06_gap_between_levels_at_gamma_ev": 4.741, "failures": [], "structure_from_the_learned_potential": {"cubic_cell_side_angstrom": 11.066, "positions_angstrom": {"Al": [[5.99, 2.186, 10.288], [1.92, 2.288, 2.409]], "N": [[1.236, 0.37, 5.751], [7.457, 0.845, 3.573], [7.118, 6.124, 10.549], [8.476, 6.449, 3.865], [4.369, 2.697, 10.784], [6.83, 3.663, 10.791], [9.74, 7.948, 1.576], [9.907, 1.961, 5.046], [7.701, 3.353, 3.87], [8.199, 4.827, 1.672], [5.342, 8.591, 6.706], [4.161, 8.046, 4.604], [9.552, 7.251, 9.838], [10.272, 4.847, 8.409], [8.263, 8.286, 6.319], [7.435, 10.278, 7.623], [0.486, 6.607, 7.335], [5.215, 5.175, 1.471], [2.545, 0.624, 3.233], [9.879, 2.134, 8.168], [1.308, 2.681, 4.083], [3.633, 6.342, 6.712], [7.718, 1.687, 6.43], [9.7, 10.889, 6.172]], "O": [[2.745, 5.024, 8.658], [0.819, 6.078, 10.186], [3.074, 6.738, 2.486], [6.814, 1.288, 9.141], [6.396, 6.392, 5.673], [7.022, 7.282, 1.861], [8.203, 2.14, 1.358], [4.534, 3.722, 7.056], [0.44, 8.808, 10.367], [9.014, 5.65, 6.214], [0.634, 1.87, 1.293], [10.99, 10.694, 3.563], [6.179, 9.901, 1.941], [8.028, 9.111, 3.463], [3.516, 10.438, 6.163], [7.819, 4.16, 8.483], [5.247, 1.076, 7.174], [3.164, 3.426, 1.986], [10.003, 9.505, 8.349], [7.063, 7.675, 8.535], [10.183, 4.275, 3.5], [9.515, 3.508, 10.519], [1.465, 10.346, 8.269], [3.125, 2.036, 8.418], [2.326, 0.921, 10.622], [5.378, 5.294, 8.785], [1.856, 3.519, 10.403], [1.931, 8.964, 3.367], [1.853, 8.631, 6.474], [3.137, 5.866, 0.035], [7.261, 8.763, 10.857], [4.805, 7.835, 0.79], [0.164, 4.244, 5.89], [3.401, 1.982, 5.648], [1.17, 10.369, 1.29], [5.742, 10.263, 4.56], [5.678, 2.502, 2.059], [10.945, 0.195, 10.24], [1.785, 6.717, 4.813]], "Si": [[9.406, 1.478, 6.791], [7.826, 7.501, 9.925], [4.626, 9.502, 5.448], [8.639, 4.753, 3.33], [8.077, 1.937, 4.798], [1.92, 7.013, 6.427], [2.123, 5.088, 10.136], [6.823, 5.661, 1.091], [6.229, 8.558, 1.037], [4.919, 7.135, 5.886], [0.193, 10.027, 9.24], [4.591, 3.483, 1.284], [8.333, 3.524, 0.516], [1.45, 10.437, 2.881], [8.041, 6.759, 5.537], [4.032, 6.421, 1.237], [6.784, 0.81, 7.593], [6.863, 8.72, 7.319], [9.344, 3.523, 8.872], [6.881, 10.297, 3.404], [10.815, 6.314, 8.978], [4.095, 5.09, 7.795], [10.345, 8.0, 0.091], [2.901, 2.298, 10.025], [10.965, 3.341, 4.578], [10.497, 5.312, 6.81], [2.707, 7.622, 3.791], [1.978, 10.218, 6.711], [2.223, 1.39, 4.736], [4.062, 2.177, 7.086], [6.75, 4.813, 9.505], [0.934, 0.617, 0.35], [10.773, 0.328, 4.991], [8.535, 7.734, 2.706], [9.003, 9.685, 7.063], [7.161, 2.243, 2.615]]}}, "structure_relaxed_by_dft": {"cubic_cell_side_angstrom": 11.055, "positions_angstrom": {"Al": [[5.989, 2.195, 10.276], [1.913, 2.281, 2.403]], "N": [[1.231, 0.375, 5.741], [7.446, 0.846, 3.575], [7.116, 6.127, 10.54], [8.464, 6.439, 3.86], [4.363, 2.706, 10.766], [6.824, 3.679, 10.785], [9.754, 7.935, 1.591], [9.9, 1.96, 5.041], [7.692, 3.349, 3.867], [8.201, 4.817, 1.668], [5.338, 8.584, 6.695], [4.15, 8.037, 4.6], [9.542, 7.257, 9.839], [10.255, 4.844, 8.408], [8.261, 8.271, 6.305], [7.435, 10.274, 7.593], [0.487, 6.596, 7.328], [5.207, 5.166, 1.475], [2.543, 0.624, 3.221], [9.887, 2.122, 8.166], [1.311, 2.678, 4.08], [3.628, 6.334, 6.705], [7.718, 1.694, 6.433], [9.692, 10.877, 6.154]], "O": [[2.741, 5.025, 8.655], [0.805, 6.077, 10.179], [3.057, 6.716, 2.487], [6.819, 1.277, 9.15], [6.39, 6.377, 5.675], [7.027, 7.275, 1.856], [8.194, 2.133, 1.359], [4.535, 3.721, 7.055], [0.451, 8.8, 10.347], [9.006, 5.623, 6.199], [0.617, 1.87, 1.297], [10.982, 10.684, 3.55], [6.166, 9.893, 1.943], [8.017, 9.102, 3.46], [3.512, 10.433, 6.15], [7.812, 4.143, 8.472], [5.247, 1.078, 7.174], [3.151, 3.421, 1.981], [9.995, 9.501, 8.335], [7.062, 7.66, 8.517], [10.176, 4.269, 3.504], [9.515, 3.493, 10.512], [1.47, 10.34, 8.265], [3.117, 2.033, 8.407], [2.317, 0.924, 10.614], [5.378, 5.296, 8.775], [1.836, 3.517, 10.392], [1.919, 8.951, 3.363], [1.847, 8.628, 6.466], [3.123, 5.859, 0.042], [7.249, 8.769, 10.845], [4.8, 7.82, 0.799], [0.167, 4.223, 5.904], [3.402, 1.98, 5.643], [1.167, 10.358, 1.275], [5.738, 10.257, 4.56], [5.668, 2.487, 2.045], [10.914, 0.199, 10.227], [1.77, 6.712, 4.807]], "Si": [[9.407, 1.477, 6.786], [7.815, 7.507, 9.916], [4.621, 9.492, 5.439], [8.632, 4.747, 3.327], [8.063, 1.941, 4.8], [1.919, 7.008, 6.422], [2.109, 5.088, 10.13], [6.819, 5.639, 1.081], [6.224, 8.548, 1.039], [4.916, 7.126, 5.878], [0.194, 10.021, 9.229], [4.58, 3.48, 1.282], [8.331, 3.515, 0.515], [1.456, 10.424, 2.866], [8.036, 6.744, 5.529], [4.027, 6.41, 1.243], [6.787, 0.814, 7.595], [6.858, 8.712, 7.307], [9.343, 3.51, 8.865], [6.873, 10.289, 3.401], [10.789, 6.319, 8.97], [4.092, 5.091, 7.792], [10.349, 7.993, 0.101], [2.892, 2.303, 10.012], [10.964, 3.34, 4.578], [10.487, 5.302, 6.809], [2.698, 7.611, 3.786], [1.975, 10.216, 6.703], [2.229, 1.387, 4.727], [4.06, 2.176, 7.082], [6.754, 4.822, 9.492], [0.918, 0.622, 0.344], [10.761, 0.329, 4.978], [8.537, 7.725, 2.705], [9.0, 9.672, 7.042], [7.15, 2.237, 2.615]]}}, "run_times": ["melt and quench on the learned potential PET-MAD-S 1.6 (with VASP's single points, to correct its pressure), 6 runs (98 to 101 atoms): 6,389 to 8,489 s each on 4 vCPUs (AMD EPYC).", "r²SCAN+rVV10 relaxation in VASP, 6 runs (98 to 101 atoms): 223 to 512 s each on 16 vCPUs (AMD EPYC).", "r²SCAN response to a field in VASP, 4 runs (98 to 101 atoms): 648 to 1,506 s each on 16 vCPUs (AMD EPYC).", "r²SCAN response to a field in VASP (again, by damped steps, as the Born charges had missed their sum rule), 2 runs (101 atoms): 1,867 to 2,035 s each on 16 vCPUs (AMD EPYC).", "r²SCAN+rVV10 force constants in VASP, 4 runs (98 to 101 atoms): 424 to 717 s each on 16 vCPUs (AMD EPYC).", "r²SCAN+rVV10 elastic constants in VASP, 6 runs (98 to 101 atoms): 532 to 1,091 s each on 16 vCPUs (AMD EPYC, Intel Xeon).", "HSE06 levels in VASP, 4 runs (98 to 101 atoms): 119 to 161 s each on 16 vCPUs (AMD EPYC).", "r²SCAN optical spectrum in VASP, 4 runs (98 to 101 atoms): 331 to 745 s each on 16 vCPUs (AMD EPYC, Intel Xeon)."]}